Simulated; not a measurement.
{"material": "amorphous SiO₂/largely crystalline HfO₂ with an oxide layer of 75% Sn and 25% Sc", "family": "dipole layers between amorphous silica and largely crystalline hafnia", "design": {"dopant": "Sc", "codopant": "Sn", "share": 75}, "added_cations_1e14_per_cm2": {"Sc": 1.81, "Sn": 5.44}, "method": "Learned potentials made this structure. NEP89 quenched the two films, and PET-MAD relaxed them, and then, with every mass set to 25 u, melted the middle of the stack at 5000 K, held it at 3200 K for 4.5 ps, cooled it to 1400 K in 9 ps and then to 100 K, and relaxed it. r²SCAN at 500 eV (PAW, Γ point, dipole correction) then relaxed it for up to 12 steps, towards 0.12 eV/Å. Atoms tagged 0 stayed where the potentials put them, and those tagged 2 moved as one body. The undoped stacks' and crystalline oxides' values were calculated beforehand in the DFT code, with the same PAW files. A threshold shift is the vacuum step of a blank, which is the same stack with a layer of HfO₂, less this stack's.", "check_against_measurements": "This method missed its check: for six elements, differences between mean shifts were 0.32 V off, where 0.25 was allowed and predicting no change gives 0.44. That supports a large change's direction, and not its size. The other quantities are unchecked. Measured with Sc alone, in other stacks: −0.05 V for a whole film of its oxide, with fixed charge taken out (Adachi et al., ECS Transactions 11(4), 157, 2007). No measured shift was compared for Sn.", "limits": "There is no silicon channel, gate metal or fixed charge, and the layer was put at the interface by hand. The potentials have no explicit long-range electrostatics. PET-MAD's energies favour large dipoles more than r²SCAN's do, so it probably exaggerates differences between layers. The slab's free faces can set its gap. The melt's height is fixed by an assumed volume for each oxide, which the added thickness mostly repeats.", "note": "This is one small glass. Its step scatters from glass to glass by 0.6 to 1.2 V, depending on the layer, so only the mean of many is a prediction. A state's shares are as the DFT code divides it among the atoms, and another division would give other shares.", "zero_of_the_shifts": "The blank only adds HfO₂ to HfO₂, which should shift nothing, yet its vacuum step lies 0.26 ± 0.05 V from that of the stack with no layer, for an unknown cause. So the zero of these shifts is unsure by about that much, and those from the blank were mostly more negative than the measured ones. This layer's mean shift is negative from the blank and positive from the stack with no layer, so the calculation doesn't show which way it moves a threshold.", "threshold_shift_of_all_cells_V": {"mean": -0.063, "standard_error": 0.071, "cells": 120, "mean_from_the_stack_with_no_layer": 0.221}, "r2SCAN": {"vacuum_step_hafnia_less_silica_eV": -1.03, "slab_gap_eV": 2.57, "highest_filled_state_shares": {"O": 0.95, "Si": 0.02, "Hf": 0.02, "Sn": 0.01, "Sc": 0.0}, "lowest_empty_state_shares": {"O": 0.56, "Si": 0.04, "Hf": 0.03, "Sn": 0.36, "Sc": 0.01}, "threshold_shift_V": -0.588, "largest_force_left_eV_per_angstrom": 0.41, "dopants": {"Sc": {"effective_coordination_number": 5.37, "oxygen_bond_angstrom": 2.089, "share_of_its_oxygens_on_Si": 0.27, "share_of_its_oxygens_on_Hf": 0.55}, "Sn": {"effective_coordination_number": 4.67, "oxygen_bond_angstrom": 2.025, "share_of_its_oxygens_on_Si": 0.25, "share_of_its_oxygens_on_Hf": 0.67}}, "Si_O_Si_bridges": 43, "oxygens_on_one_Si": 10, "O_O_bonds": 0}, "structure_from_the_learned_potentials": {"cell_angstrom": [10.5, 10.5, 29.0], "elements": "O O O O O O Si Si O Si Si O Si Si O O O Si O O O O O Si O Si O O O O O O Si O O Si Si Si O Si O O O O Si O O O Si O O Si Si Si O Si O O O Si O Si O O O Si O O O Si O O O Hf O Hf O O Hf O O O O O Hf Hf O O O O O O Hf O Hf O O O O Hf O O O O O O Hf Hf Hf Hf O O Hf O O O Hf Hf O O O Hf O O O Hf Hf Hf O Hf O O O Hf Hf O O Hf O O O O O Hf O Sn O Sn O O O O O Sc O O O Sn Sn Sc O O Sn O Sn O O", "tags": "01001011010111000000111110000110010111011001010100001110001000111111111121122112221212221211211211112221111212112222212221212222212112111211211111111111111111111111111", "positions_angstrom": [[6.141, 8.973, 7.319], [10.133, 3.932, 12.182], [9.391, 1.949, 9.078], [10.166, 5.298, 6.272], [0.98, 7.749, 9.863], [6.963, 2.756, 8.431], [8.295, 3.212, 9.272], [10.425, 0.018, 12.216], [1.742, 6.793, 5.5], [4.986, 8.603, 10.194], [8.683, 5.002, 6.879], [9.26, 0.448, 11.159], [7.416, 7.285, 10.973], [9.195, 10.169, 14.925], [5.403, 3.307, 6.473], [3.148, 7.397, 7.677], [1.824, 9.548, 8.002], [3.17, 6.574, 6.273], [3.683, 3.306, 8.451], [4.172, 9.455, 9.068], [4.752, 9.375, 11.569], [8.11, 3.05, 13.921], [7.05, 6.868, 15.123], [3.33, 3.478, 10.159], [4.437, 7.058, 10.224], [0.199, 6.823, 6.023], [8.494, 9.266, 6.595], [4.538, 7.1, 5.544], [6.724, 8.22, 5.023], [1.913, 4.241, 10.641], [1.389, 0.743, 12.072], [7.877, 6.436, 6.657], [0.592, 8.653, 8.589], [4.58, 4.404, 10.66], [10.077, 9.801, 9.072], [9.057, 0.44, 9.543], [0.0, 7.615, 11.128], [5.328, 10.29, 12.771], [7.638, 0.006, 8.833], [7.122, 8.107, 14.02], [3.828, 0.325, 13.316], [3.407, 5.007, 6.524], [8.854, 4.558, 8.452], [0.545, 6.338, 11.971], [5.357, 8.448, 5.962], [6.768, 5.874, 10.517], [4.016, 9.436, 6.304], [6.958, 4.406, 16.301], [8.147, 7.855, 5.813], [7.968, 3.675, 6.193], [6.979, 1.038, 6.485], [7.304, 10.127, 7.306], [2.772, 1.434, 12.568], [5.276, 5.692, 9.937], [6.157, 1.091, 12.387], [4.506, 4.257, 7.44], [0.11, 7.644, 7.425], [5.345, 5.358, 8.353], [6.006, 9.304, 13.897], [3.329, 9.028, 7.752], [9.567, 7.525, 5.045], [6.842, 2.643, 6.821], [7.791, 3.33, 10.786], [5.482, 1.963, 15.296], [3.895, 4.38, 16.195], [9.595, 3.739, 13.738], [3.365, 2.173, 11.197], [8.566, 8.758, 14.361], [6.614, 8.42, 10.129], [1.049, 4.729, 11.961], [0.105, 8.909, 12.062], [2.717, 2.292, 13.964], [10.392, 3.58, 23.975], [1.784, 3.758, 15.376], [7.978, 0.507, 15.526], [10.39, 10.27, 22.449], [5.14, 9.152, 22.162], [6.954, 5.229, 20.284], [5.066, 6.7, 19.828], [5.139, 6.43, 21.963], [5.141, 3.901, 22.153], [6.888, 3.581, 23.972], [7.783, 2.309, 17.749], [8.64, 9.156, 22.157], [5.31, 1.254, 19.858], [6.89, 5.019, 22.443], [10.392, 6.386, 23.915], [10.388, 1.137, 23.926], [7.991, 7.44, 17.865], [1.639, 9.151, 22.158], [10.415, 5.257, 20.3], [3.468, 5.315, 20.273], [1.639, 7.678, 23.546], [3.409, 0.347, 20.186], [3.502, 4.155, 18.189], [8.641, 3.906, 22.161], [6.932, 7.772, 20.142], [3.312, 7.929, 20.002], [1.824, 5.424, 18.353], [8.474, 6.089, 16.445], [5.148, 1.18, 21.965], [8.64, 6.433, 21.96], [3.387, 8.826, 23.977], [6.895, 10.412, 20.294], [2.037, 8.022, 17.608], [1.467, 10.332, 18.386], [6.799, 3.906, 18.675], [1.64, 2.432, 23.551], [6.838, 9.08, 18.613], [5.139, 7.68, 23.549], [8.723, 10.005, 18.391], [10.384, 7.665, 19.397], [10.392, 5.017, 22.443], [3.39, 6.384, 23.919], [1.644, 6.428, 21.961], [10.388, 8.828, 23.974], [3.39, 10.265, 22.448], [0.081, 8.989, 17.735], [6.889, 6.387, 23.918], [6.89, 8.829, 23.975], [8.641, 1.185, 21.966], [1.454, 1.182, 19.84], [1.642, 3.898, 22.157], [4.547, 7.067, 15.119], [3.391, 3.578, 23.974], [3.391, 5.016, 22.444], [8.639, 7.683, 23.545], [5.142, 2.433, 23.548], [3.392, 1.136, 23.918], [8.625, 1.104, 19.705], [1.636, 1.178, 21.968], [5.118, 8.03, 18.259], [5.34, 0.029, 18.292], [6.89, 10.271, 22.45], [8.615, 6.554, 19.784], [10.314, 0.076, 20.424], [5.243, 5.317, 18.341], [8.64, 2.432, 23.552], [1.918, 5.854, 15.656], [7.037, 2.464, 20.109], [6.894, 1.138, 23.926], [9.446, 5.302, 14.407], [2.079, 2.983, 19.191], [1.729, 6.73, 19.828], [0.222, 3.943, 16.719], [5.363, 5.27, 15.152], [4.946, 2.826, 18.688], [7.341, 2.328, 15.796], [3.498, 9.779, 16.218], [10.317, 9.884, 16.028], [10.092, 7.176, 16.24], [0.177, 2.893, 14.504], [9.866, 0.393, 13.653], [6.634, 3.041, 12.37], [8.986, 7.352, 10.634], [8.694, 5.032, 18.313], [7.191, 7.42, 12.559], [0.264, 4.073, 18.643], [3.729, 1.129, 15.487], [3.496, 9.4, 18.428], [2.612, 2.31, 16.638], [10.144, 2.379, 19.46], [2.877, 7.786, 15.771], [1.774, 4.798, 13.397], [0.54, 6.572, 14.438], [5.69, 4.392, 13.461], [1.625, 8.191, 14.269]]}, "structure_after_r2SCAN": {"cell_angstrom": [10.5, 10.5, 29.0], "elements": "O O O O O O Si Si O Si Si O Si Si O O O Si O O O O O Si O Si O O O O O O Si O O Si Si Si O Si O O O O Si O O O Si O O Si Si Si O Si O O O Si O Si O O O Si O O O Si O O O Hf O Hf O O Hf O O O O O Hf Hf O O O O O O Hf O Hf O O O O Hf O O O O O O Hf Hf Hf Hf O O Hf O O O Hf Hf O O O Hf O O O Hf Hf Hf O Hf O O O Hf Hf O O Hf O O O O O Hf O Sn O Sn O O O O O Sc O O O Sn Sn Sc O O Sn O Sn O O", "tags": "01001011010111000000111110000110010111011001010100001110001000111111111121122112221212221211211211112221111212112222212221212222212112111211211111111111111111111111111", "positions_angstrom": [[6.141, 8.973, 7.319], [10.196, 4.083, 12.015], [9.391, 1.949, 9.078], [10.166, 5.298, 6.272], [1.047, 7.77, 9.849], [6.963, 2.756, 8.431], [8.307, 3.212, 9.257], [10.433, -0.013, 12.125], [1.742, 6.793, 5.5], [5.085, 8.587, 10.116], [8.683, 5.002, 6.879], [9.226, 0.418, 11.129], [7.492, 7.225, 10.86], [9.224, 10.327, 14.786], [5.403, 3.307, 6.473], [3.148, 7.397, 7.677], [1.824, 9.548, 8.002], [3.17, 6.574, 6.273], [3.683, 3.306, 8.451], [4.172, 9.455, 9.068], [5.0, 9.418, 11.46], [8.112, 3.228, 13.733], [7.113, 6.952, 14.981], [3.315, 3.486, 10.095], [4.475, 7.066, 10.226], [0.199, 6.823, 6.023], [8.494, 9.266, 6.595], [4.538, 7.1, 5.544], [6.724, 8.22, 5.023], [1.912, 4.316, 10.397], [1.429, 0.588, 11.866], [7.877, 6.436, 6.657], [0.592, 8.653, 8.589], [4.58, 4.38, 10.649], [10.077, 9.801, 9.072], [9.051, 0.441, 9.525], [0.039, 7.555, 11.069], [5.422, 10.379, 12.677], [7.638, 0.006, 8.833], [7.218, 8.187, 13.898], [3.878, 0.322, 13.135], [3.407, 5.007, 6.524], [8.854, 4.558, 8.452], [0.735, 6.399, 11.994], [5.357, 8.448, 5.962], [6.768, 5.812, 10.545], [4.016, 9.436, 6.304], [6.982, 4.484, 16.095], [8.147, 7.855, 5.813], [7.968, 3.675, 6.193], [6.979, 1.038, 6.485], [7.304, 10.127, 7.306], [2.758, 1.351, 12.424], [5.276, 5.677, 9.945], [6.182, 1.229, 12.326], [4.506, 4.257, 7.44], [0.11, 7.644, 7.425], [5.345, 5.358, 8.353], [6.143, 9.412, 13.792], [3.329, 9.028, 7.752], [9.567, 7.525, 5.045], [6.842, 2.643, 6.821], [7.84, 3.363, 10.763], [5.413, 2.081, 15.173], [3.844, 4.692, 15.862], [9.567, 3.966, 13.535], [3.3, 2.177, 11.097], [8.698, 8.838, 14.226], [6.698, 8.303, 9.936], [1.178, 4.751, 11.805], [-0.042, 8.841, 12.034], [2.57, 2.166, 13.837], [10.422, 3.69, 23.649], [1.84, 4.075, 14.987], [7.921, 0.608, 15.246], [10.42, 10.381, 22.123], [5.171, 9.262, 21.836], [6.903, 5.352, 19.989], [5.106, 6.771, 19.508], [5.17, 6.54, 21.637], [5.171, 4.011, 21.827], [6.919, 3.691, 23.646], [7.784, 2.367, 17.478], [8.67, 9.266, 21.831], [5.335, 1.333, 19.541], [6.92, 5.129, 22.117], [10.423, 6.497, 23.589], [10.418, 1.247, 23.6], [8.005, 7.384, 17.646], [1.67, 9.261, 21.832], [10.493, 5.351, 19.979], [3.469, 5.406, 19.928], [1.67, 7.788, 23.22], [3.443, 0.439, 19.886], [3.514, 4.228, 17.858], [8.672, 4.016, 21.834], [6.944, 7.89, 19.873], [3.341, 8.006, 19.702], [1.843, 5.492, 17.935], [8.694, 5.952, 16.28], [5.178, 1.29, 21.639], [8.671, 6.543, 21.634], [3.418, 8.937, 23.651], [6.924, 10.508, 19.966], [2.068, 8.099, 17.327], [1.574, 10.459, 18.09], [6.785, 3.995, 18.409], [1.671, 2.542, 23.225], [6.866, 9.118, 18.3], [5.17, 7.79, 23.223], [8.724, 10.059, 18.104], [10.421, 7.755, 19.133], [10.423, 5.127, 22.117], [3.421, 6.494, 23.592], [1.675, 6.538, 21.634], [10.419, 8.938, 23.648], [3.42, 10.375, 22.122], [0.116, 9.165, 17.562], [6.92, 6.497, 23.592], [6.921, 8.939, 23.649], [8.672, 1.295, 21.64], [1.49, 1.303, 19.535], [1.672, 4.008, 21.83], [4.541, 7.286, 14.787], [3.422, 3.688, 23.648], [3.422, 5.127, 22.118], [8.67, 7.793, 23.219], [5.172, 2.543, 23.222], [3.423, 1.246, 23.592], [8.624, 1.2, 19.377], [1.667, 1.288, 21.642], [5.147, 8.084, 17.937], [5.371, 0.094, 17.992], [6.921, 10.381, 22.124], [8.626, 6.651, 19.502], [10.346, 0.18, 20.072], [5.254, 5.394, 18.008], [8.671, 2.543, 23.226], [1.786, 6.14, 15.033], [7.043, 2.562, 19.826], [6.925, 1.248, 23.6], [9.413, 5.567, 14.116], [2.054, 3.12, 18.922], [1.777, 6.79, 19.474], [-0.098, 4.577, 16.41], [5.437, 5.526, 14.983], [4.934, 2.894, 18.374], [7.303, 2.43, 15.549], [3.496, 9.937, 16.006], [10.328, 10.134, 15.903], [10.039, 7.435, 16.084], [0.137, 3.175, 14.39], [9.959, 0.513, 13.539], [6.562, 3.192, 12.244], [9.074, 7.161, 10.518], [8.68, 5.024, 18.181], [7.341, 7.537, 12.425], [0.261, 4.183, 18.317], [3.644, 1.289, 15.352], [3.54, 9.475, 18.174], [2.589, 2.668, 16.402], [10.168, 2.432, 19.014], [2.872, 7.961, 15.468], [2.162, 4.499, 13.015], [0.274, 7.158, 14.229], [5.716, 4.587, 13.32], [1.567, 8.63, 14.121]]}, "run_times": ["melt and quench of 2 cells with the learned potential PET-MAD, 64 runs (167 atoms): 2,119 to 5,516 s each on 4 vCPUs (AMD EPYC, Intel Xeon).", "r²SCAN relaxation, 127 runs (167 atoms): 116 to 1,240 s each on 16 vCPUs (AMD EPYC, Intel Xeon).", "HSE06 single point, 4 runs (167 atoms): 439 to 842 s each on 16 vCPUs (AMD EPYC, Intel Xeon)."]}